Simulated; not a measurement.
{"formula": "C6H10BF4N3O2", "space_group": "P2_1", "property": "spin–orbit splittings at the band edges", "method": {"name": "r²SCAN with spin–orbit coupling", "program": "dft", "known_error": "In our tests on 11 semiconductors with no atom heavier than tellurium, r²SCAN's split-off energies were typically 5% under the measured ones (in Carrier and Wei, arXiv:cond-mat/0403409), while its gaps are usually too narrow, and its spin splittings have had only one test against measurement (Sakano et al., arXiv:1205.3005)."}, "notes": ["The bands, and so the gap, were made self-consistent with spin–orbit coupling, with no atom moved.", "Coordinates of k are in the reciprocal axes of the conventional cell.", "The remaining notes are on the crystal's structure and ground state.", "In a crystal of molecules, the gap in r²SCAN+rVV10 was typically 35 to 45% narrower than by G₀W₀ in our tests."], "structure": {"cell": {"a": 4.881, "b": 8.984, "c": 9.878, "beta": 91.15}, "sites": [["C", "2a", 0.0709, 0, 0.4722], ["C", "2a", 0.2, 0.1314, 0.5475], ["C", "2a", 0.2597, 0.0861, 0.6945], ["C", "2a", 0.3704, 0.2101, 0.7779], ["C", "2a", 0.4027, 0.7179, 0.1397], ["C", "2a", 0.4003, 0.439, 0.8597], ["H", "2a", 0.0542, 0.2231, 0.5443], ["H", "2a", 0.0679, 0.045, 0.735], ["H", "2a", 0.0775, 0.3805, 0.7253], ["H", "2a", 0.2421, 0.9005, 0.0257], ["H", "2a", 0.2524, 0.6349, 0.112], ["H", "2a", 0.4158, 0.2094, 0.3819], ["H", "2a", 0.3606, 0.555, 0.8772], ["H", "2a", 0.4044, -0.0067, 0.6996], ["H", "2a", 0.3928, 0.6037, 0.5106], ["H", "2a", 0.479, 0.7815, 0.4714], ["B", "2a", 0.1152, 0.2541, 0.1619], ["O", "2a", 0.1705, 0.4699, 0.4954], ["O", "2a", 0.2086, 0.9297, 0.387], ["N", "2a", 0.2502, 0.3492, 0.781], ["N", "2a", 0.3906, 0.8608, 0.0902], ["N", "2a", 0.4525, 0.1853, 0.4823], ["F", "2a", 0.0389, 0.3898, 0.0996], ["F", "2a", 0.0451, 0.7273, 0.7254], ["F", "2a", 0.082, 0.1392, 0.0674], ["F", "2a", 0.3922, 0.2641, 0.2029]], "relaxed_in": "r²SCAN+rVV10", "starting_structure": "a measured one from the Crystallography Open Database"}, "values": {"r²SCAN_gap_without_the_coupling_eV": 4.94, "r²SCAN_gap_with_the_coupling_eV": 4.94, "valence_top_at": "zone-boundary point k = (0.5, 0, −0.5)", "conduction_bottom_at": "zone-boundary point k = (0.5, 0, −0.5)", "valence_spin_splitting_meV": 0, "valence_spin_splitting_coefficient_α_eV_Å": "under 0.05", "conduction_spin_splitting_meV": 0, "conduction_spin_splitting_coefficient_α_eV_Å": "under 0.05"}, "ground_state": {"method": "r²SCAN+rVV10", "program": "dft", "energy_above_hull_meV_per_atom": 120, "magnetic_order": "none"}, "notes_on_the_results": {"notes": ["Without the coupling, neither edge is a threefold level that lies clear of the other bands, so no split-off energy is given.", "Spins at the valence edge: the band's two branches lie within 1 meV of each other. Near the zone-boundary point k = (0.5, 0, −0.5) they have no splitting that is linear in k, or one with a coefficient under 0.05 eV Å. The fit gives about 0.005, which is too small to be resolved here.", "Spins at the conduction edge: the band's two branches lie within 1 meV of each other. Near the zone-boundary point k = (0.5, 0, −0.5) they have no splitting that is linear in k, or one with a coefficient under 0.05 eV Å.", "The remaining notes are on the crystal's structure and ground state.", "Its volume ends 7% smaller than in the measured structure from which it began. The calculation leaves out thermal and zero-point expansion."]}, "run_times": {"this_property": ["r²SCAN single point, 2 runs (52 atoms): 10 s (24 k-points) and 22 s (90 k-points) on 16 vCPUs.", "r²SCAN single point with band energies, 2 runs (52 atoms, 24 k-points): 15 s (bands at 25 k-points) and 31 s (bands at 82 k-points) on 16 vCPUs (AMD EPYC).", "r²SCAN+SOC single point with band energies (52 atoms, 24 k-points, with a search for the band edges over many further k-points): 99 s on 16 vCPUs (AMD EPYC).", "Together these used 47 vCPU-minutes."]}}